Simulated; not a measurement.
{"material": "Fm-3m Pd(111) on P6₃/mmc Ti₂AlC(0001)", "family": "joints between two conductors", "design": {"substrate": "Ti2AlC", "film": "Pd", "fit": 1}, "method": "One abrupt interface between two stoichiometric slabs in vacuum, at 0 K, with the film strained to the substrate. Indices are on the axes of each space group's standard setting. Each crystal was relaxed beforehand in r²SCAN+rVV10 in VASP. The learned potential PET-MAD ranked its faces and endings, and with D3 chose the arrangement, and but for magnetic metals and some other magnets set the film's thinning and inner displacements and each slab's far face, which DFT holds as they are. r²SCAN+rVV10 in our DFT code (PAW, 480 eV, dipole correction) relaxed up to 6 Å on each side of the interface, and the same atoms of each slab alone, for up to three pairs of endings. The values are those of the pair with the highest work of separation less the cost of its two cuts, which is the potential's less what the bare slabs gain in DFT.", "check_against_measurements": {"summary": "The works were compared with published values for 30 pairs. The 6 pairs of solid elements, whose values rest on estimated surface energies, were 0.27 J/m² off (root mean square), but the 24 of a metal on a carbide, nitride or boride, mostly measured as liquid drops and then raised by 28% (the median by which the solid metals' calculated surface energies exceed their liquids' measured surface tensions), were 1.3 J/m² too high on average, and their differences hardly beat predicting none (1.15 against 1.26 J/m²). The work functions of 41 faces, nearly all of elements, were 0.31 eV off, and 0.11 eV too low on average. Works between other compounds, and the distance, are unchecked. About a fifth of the library was added after this comparison: most of its magnets, ordered alloys and semimetals, every crystal of over 24 atoms, and those with Pr, Nd or a noble gas.", "properties": {"work of separation": {"bar": "missed, with an error in a change of 1.18 J/m², against a bar of 0.45 and 1.44 for predicting no change", "least_change_taken_as_resolved": "1.45 J/m²"}, "contact potential": {"bar": "missed, with an error in a change of 0.41 eV, against a bar of 0.30 and 0.82 for predicting no change", "least_change_taken_as_resolved": "0.45 eV"}}}, "warnings": ["Nothing tests how far the two crystals would react in time, or whether this interface could be grown. Other faces, endings or oxygen contents can give very different values."], "substrate": {"formula": "Ti2AlC", "space_group": "P6_3/mmc", "lattice_lengths_A": [3.052, 3.052, 13.682], "face": "(0001)", "cells_in_the_ending": 1, "outer_planes_before_relaxing": "Ti, C at 1.1 Å, Ti at 2.3 Å", "on_the_relaxed_bare_face": "each element's outermost atom lies at a depth of 0.0 Å for Ti, 1.1 Å for C and 4.6 Å for Al", "bare_work_function_eV": 4.82}, "film": {"formula": "Pd", "space_group": "Fm-3m", "lattice_lengths_A": [3.897, 3.897, 3.897], "face": "(111)", "cells_in_the_ending": 1, "outer_planes_before_relaxing": "Pd, Pd at 2.3 Å", "note": "The lattice lengths are the unstrained crystal's, and the bare levels the strained film's.", "bare_work_function_eV": 5.38}, "fit": "9 cells of Pd(111) on 7 of Ti₂AlC(0001), with [01-1] along [5-4-10], in 56.5 Å² and 110 atoms; the film is strained by −2.3% and −2.3% in the plane and +2.5% along its normal", "values": {"work_of_separation_J_per_m2": 5.7, "shortest_distance_across_A": 2.38, "contact_potential_eV": 0.56}, "standard_errors": {}, "definitions": {"work_of_separation_J_per_m2": "The energy to part the interface into two relaxed slabs, with the film still strained.", "shortest_distance_across_A": "The shortest distance between an atom of the substrate and one of the film.", "contact_potential_eV": "The film's work function less the substrate's, on the bare faces that join."}, "search": ["the learned potential PET-MAD, with D3's dispersion, relaxed 32 placings of 2 pairs of endings, and has a work of separation of 5.94 J/m² for this one", "Ti₂AlC ends, before relaxing and in one cell of its face, in Ti, C at 1.1 Å, Ti at 2.3 Å"], "other_endings": ["in the same DFT with Ti₂AlC ending in Al, Ti at 2.3 Å, which ranks 1.20 J/m² behind: contact potential +1.10 eV and work of separation 4.53 J/m², with a bare work function of 4.28 eV for Ti₂AlC and Pd–Al nearest across (its joined cell's furthest atom, of Al, moved 0.39 Å)"], "bonding": "shortest distance across 2.38 Å (Pd–Ti, the film's atom first); contacts within 1.17 times their covalent radii and 0.7 Å of both atoms' shortest: Pd–Ti 33.6 per nm² at 2.38–2.99 Å", "structure": {"cell_A": [[-1.526, 7.929, 0.0], [-6.104, -5.286, 0.0], [0.0, 0.0, 38.4]], "symbols": "Al Ti C Ti Al Ti C Ti Al Ti C Ti Al Ti C Ti Al Ti C Ti Al Ti C Ti Al Ti C Ti Al Ti C Ti Al Ti C Ti Al Ti C Ti Al Ti C Ti Al Ti C Ti Al Ti C Ti Al Ti C Ti Pd Pd Pd Pd Pd Pd Pd Pd Pd Pd Pd Pd Pd Pd Pd Pd Pd Pd Pd Pd Pd Pd Pd Pd Pd Pd Pd Pd Pd Pd Pd Pd Pd Pd Pd Pd Pd Pd Pd Pd Pd Pd Pd Pd Pd Pd Pd Pd Pd Pd Pd Pd Pd Pd", "substrate_atoms": 56, "positions_from_the_learned_potential_A": [[-4.57, -0.88, 6.68], [-3.05, -1.76, 8.91], [-4.58, -2.64, 10.07], [-4.58, -0.88, 11.22], [-3.05, -1.76, 13.47], [-4.57, -0.89, 15.72], [-4.56, -2.66, 16.86], [-3.01, -1.75, 18.02], [-6.1, 1.76, 6.68], [-4.58, 0.88, 8.91], [-6.1, -0.0, 10.07], [-6.1, 1.76, 11.22], [-4.58, 0.88, 13.47], [-6.11, 1.75, 15.72], [-6.09, -0.02, 16.89], [-4.58, 0.88, 18.0], [-3.05, 1.76, 6.68], [-1.52, 0.88, 8.91], [-3.05, -0.0, 10.07], [-3.05, 1.76, 11.22], [-1.53, 0.88, 13.47], [-3.05, 1.77, 15.72], [-3.05, 0.01, 16.88], [-1.51, 0.91, 18.01], [-4.57, 4.4, 6.68], [-3.05, 3.52, 8.91], [-4.58, 2.64, 10.07], [-4.58, 4.4, 11.22], [-3.05, 3.52, 13.47], [-4.58, 4.4, 15.71], [-4.59, 2.64, 16.88], [-3.08, 3.54, 18.02], [-6.1, -3.53, 6.68], [-6.1, 3.52, 8.91], [-7.63, 2.64, 10.07], [-6.1, -3.52, 11.22], [-6.1, 3.52, 13.47], [-6.1, -3.53, 15.7], [-1.54, 7.91, 16.87], [-6.14, 3.52, 18.02], [-1.52, 4.4, 6.68], [-6.1, -1.76, 8.91], [-1.52, 2.64, 10.07], [-1.52, 4.4, 11.22], [-6.1, -1.76, 13.47], [-1.52, 4.4, 15.71], [-1.52, 2.66, 16.86], [-6.08, -1.8, 18.01], [-1.52, -0.88, 6.68], [-1.52, 6.17, 8.91], [-3.05, 5.29, 10.07], [-1.52, -0.88, 11.22], [-1.53, 6.17, 13.47], [-1.53, -0.88, 15.71], [-3.05, 5.28, 16.83], [-1.54, 6.12, 18.02], [-6.6, 3.17, 31.72], [-0.5, 0.23, 29.41], [-2.02, -0.07, 27.13], [-6.61, 3.17, 24.85], [-0.5, 0.24, 22.52], [-7.05, 1.78, 20.22], [-1.51, 1.4, 31.72], [-3.04, 1.11, 29.41], [-4.57, 0.81, 27.13], [-1.51, 1.41, 24.85], [-3.02, 1.1, 22.58], [-2.04, -0.14, 20.21], [-4.06, 2.28, 31.72], [-5.58, 1.99, 29.41], [-7.11, 1.7, 27.13], [-4.05, 2.29, 24.86], [-5.58, 2.01, 22.59], [-4.56, 0.81, 20.38], [-5.58, -2.12, 31.72], [-1.0, 2.87, 29.41], [-2.53, 2.58, 27.13], [-5.59, -2.13, 24.85], [-1.0, 2.87, 22.52], [-6.1, -3.58, 20.15], [-2.02, 4.05, 31.72], [-3.55, 3.75, 29.41], [-5.08, 3.46, 27.13], [-2.02, 4.05, 24.84], [-3.52, 3.75, 22.54], [-2.5, 2.5, 20.21], [-4.57, 4.93, 31.72], [-4.56, -3.3, 29.41], [-6.09, -3.59, 27.13], [-4.57, 4.92, 24.84], [-4.57, -3.3, 22.53], [-4.99, 3.48, 20.22], [-6.09, 0.52, 31.72], [-1.51, 5.51, 29.41], [-3.04, 5.22, 27.13], [-6.1, 0.52, 24.86], [-1.52, 5.54, 22.55], [-6.66, -0.87, 20.23], [-2.53, 6.69, 31.72], [-2.53, -1.54, 29.41], [-4.06, -1.83, 27.13], [-2.54, 6.69, 24.84], [-2.54, -1.55, 22.54], [-3.04, 5.23, 20.18], [-3.55, -0.36, 31.72], [-5.07, -0.65, 29.41], [-6.6, -0.95, 27.13], [-3.55, -0.36, 24.86], [-5.09, -0.66, 22.59], [-4.15, -1.82, 20.22]], "relaxed_positions_A": [[-4.57, -0.88, 6.68], [-3.05, -1.76, 8.91], [-4.58, -2.64, 10.07], [-4.58, -0.88, 11.22], [-3.05, -1.76, 13.47], [-4.57, -0.89, 15.74], [-4.55, -2.65, 16.88], [-3.01, -1.76, 18.04], [-6.1, 1.76, 6.68], [-4.58, 0.88, 8.91], [-6.1, -0.0, 10.07], [-6.1, 1.76, 11.22], [-4.58, 0.88, 13.47], [-6.1, 1.76, 15.74], [-6.09, -0.01, 16.9], [-4.57, 0.89, 18.04], [-3.05, 1.76, 6.68], [-1.52, 0.88, 8.91], [-3.05, -0.0, 10.07], [-3.05, 1.76, 11.22], [-1.53, 0.88, 13.47], [-3.04, 1.76, 15.74], [-3.04, 0.01, 16.89], [-1.51, 0.91, 18.04], [-4.57, 4.4, 6.68], [-3.05, 3.52, 8.91], [-4.58, 2.64, 10.07], [-4.58, 4.4, 11.22], [-3.05, 3.52, 13.47], [-4.57, 4.39, 15.73], [-4.58, 2.64, 16.89], [-3.06, 3.54, 18.04], [-6.1, -3.53, 6.68], [-6.1, 3.52, 8.91], [-7.63, 2.64, 10.07], [-6.1, -3.52, 11.22], [-6.1, 3.52, 13.47], [-6.1, -3.53, 15.72], [-1.53, 7.92, 16.88], [-6.13, 3.53, 18.04], [-1.52, 4.4, 6.68], [-6.1, -1.76, 8.91], [-1.52, 2.64, 10.07], [-1.52, 4.4, 11.22], [-6.1, -1.76, 13.47], [-1.51, 4.4, 15.73], [-1.52, 2.65, 16.88], [-6.07, -1.79, 18.04], [-1.52, -0.88, 6.68], [-1.52, 6.17, 8.91], [-3.05, 5.29, 10.07], [-1.52, -0.88, 11.22], [-1.53, 6.17, 13.47], [-1.52, -0.88, 15.73], [-3.04, 5.28, 16.85], [-1.53, 6.14, 18.05], [-6.59, 3.18, 31.78], [-0.48, 0.24, 29.47], [-2.01, -0.05, 27.19], [-6.59, 3.2, 24.89], [-0.5, 0.23, 22.56], [-7.06, 1.75, 20.25], [-1.5, 1.42, 31.78], [-3.03, 1.12, 29.47], [-4.56, 0.83, 27.19], [-1.5, 1.44, 24.88], [-3.03, 1.09, 22.62], [-2.04, -0.13, 20.24], [-4.04, 2.3, 31.78], [-5.57, 2.0, 29.47], [-7.1, 1.71, 27.19], [-4.04, 2.32, 24.9], [-5.58, 2.0, 22.62], [-4.56, 0.78, 20.42], [-5.57, -2.1, 31.78], [-0.99, 2.89, 29.47], [-2.52, 2.59, 27.19], [-5.57, -2.1, 24.89], [-1.0, 2.87, 22.55], [-6.09, -3.6, 20.15], [-2.01, 4.06, 31.78], [-3.53, 3.77, 29.47], [-5.06, 3.47, 27.19], [-2.01, 4.08, 24.89], [-3.53, 3.75, 22.58], [-2.51, 2.5, 20.23], [-4.55, 4.94, 31.78], [-4.55, -3.28, 29.47], [-6.08, -3.57, 27.19], [-4.55, 4.95, 24.89], [-4.56, -3.32, 22.56], [-5.01, 3.45, 20.24], [-6.08, 0.54, 31.78], [-1.5, 5.53, 29.47], [-3.03, 5.24, 27.19], [-6.08, 0.55, 24.91], [-1.53, 5.53, 22.59], [-6.66, -0.91, 20.26], [-2.52, 6.71, 31.78], [-2.52, -1.52, 29.47], [-4.05, -1.81, 27.19], [-2.52, 6.72, 24.89], [-2.55, -1.56, 22.58], [-3.05, 5.22, 20.19], [-3.54, -0.34, 31.78], [-5.06, -0.64, 29.47], [-6.59, -0.93, 27.19], [-3.54, -0.33, 24.9], [-5.09, -0.67, 22.62], [-4.14, -1.84, 20.24]], "largest_force_eV_per_A": 0.014}, "run_times": ["structure search with the learned potential PET-MAD and D3 (110 atoms): 126 s on 16 vCPUs (AMD EPYC).", "r²SCAN+rVV10 relaxation of a slab in our DFT code, 5 runs (54 to 110 atoms): 20 to 654 s each on 16 vCPUs (AMD EPYC, Intel Xeon).", "r²SCAN+rVV10 single point of a slab in our DFT code, 5 runs (54 to 110 atoms): 74 to 692 s each on 16 vCPUs (AMD EPYC, Intel Xeon)."]}